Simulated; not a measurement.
{"formula": "SrTiO3", "space_group": "Imma", "property": "point defect", "of": {"defect": "Sr on Ti's site"}, "method": {"name": "r²SCAN supercell at one k-point, searched from several starting structures in PBEsol, corrected for its size, and set against HSE06's band edges", "program": "VASP 6.6.1, with our DFT code for the band edges and the permittivity, and pydefect 0.10.1 for the correction"}, "notes": ["Charges from +2 to −2 were calculated, in a supercell of 60 atoms whose images lie 9.6 Å apart. There, at one mean-value k-point, away from Γ, VASP relaxed 15 defect structures with PBEsol, and then, with r²SCAN, the best at each charge that the defect held. A relaxation stops, often at its first step in the second functional, once it is predicted to gain under 4 meV more in the first or 8 meV in the second, and that gain is counted. One that runs out of steps may have up to 50 meV left. The size correction (after Kumagai and Oba) uses a static permittivity taken as over 200. In our DFT code's perturbation theory with r²SCAN a polar vibration is imaginary, at 91i cm⁻¹, so the crystal has no static permittivity of its own, and that vibration is taken as real and very soft.", "Only the nearest neighbours are listed, so longer bonds may be left out.", "The remaining notes are on the crystal's structure and ground state.", "The gap in r²SCAN is typically 20 to 30% too narrow, by our tests."], "caution": "Some of these results are doubtful; see the notes after them.", "values": {"stable_charges": null, "transition_levels": null, "formation_energy_with_fermi_level_at_valence_band_top_eV": null, "formation_energy_with_fermi_level_in_mid_gap_eV": null}, "structure": {"cell": {"a": 5.522, "b": 7.805, "c": 5.53}, "sites": [["Sr", "4e", 0, 0.25, 0.5003], ["Ti", "4a", 0, 0, 0], ["O", "4e", 0, 0.25, 0.0228], ["O", "8g", 0.25, 0.5115, 0.25]], "relaxed_in": "r²SCAN", "starting_structure": "a calculated one from the Open Quantum Materials Database"}, "ground_state": {"method": "r²SCAN", "program": "our DFT code", "energy_above_hull_meV_per_atom": 0, "magnetic_order": "none"}, "notes_on_the_results": {"notes": ["By its imaginary polar vibration the perfect crystal would distort at 0 K, and these numbers are for the undistorted form.", "The band edges are HSE06's, by our DFT code, 3.4 eV apart. Aligned by the mean electrostatic potential, HSE06's valence-band top lies 0.70 eV below r²SCAN's, and its conduction-band bottom 0.40 eV above r²SCAN's, whose gap is 2.28 eV with the supercell's settings. Unless it is said below, a deep level stays put while those edges move, so its depth changes by that edge's shift.", "The defect's levels aren't settled, since at a charge of +2 a run didn't finish or didn't settle.", "The study goes on without counting those runs of the defect, so none of the numbers below is settled. That leaves no calculated state at a charge of +2, though one there may be stable. It may lie far lower, so any formation energy below may be far too high, and any charge beyond those that were calculated is a guess. As the Fermi level rises through the gap, the defect's charge goes from +1 to −1, then −2. (+1/−1) isn't settled: at a charge of 0, a further hole may well be held like the one before it, but this method can't show by how much. Whatever that state's energy, the charges +1 and −1 cross 0.30 eV above the valence-band top and 3.08 eV below the conduction-band bottom, so the acceptor level is at least that deep. The charge of +1 may not be stable at all, since the state at a charge of 0 may lie lower. (−1/−2) lies 0.71 eV above the valence-band top and 2.67 eV below the conduction-band bottom.", "At a charge of −2, it has 6 O at 2.24 Å, where Ti had 6 O at 1.96 Å. At a charge of −1, with one unpaired electron and 81% of the atoms' spin on two O, it has 6 O at 2.24 to 2.30 Å, where Ti had 6 O at 1.96 Å, and one O atom has moved 0.8 Å away from the defect's site. At a charge of +1, with one unpaired electron and 83% of the atoms' spin on two O, it has 6 O at 2.21 to 2.35 Å, where Ti had 6 O at 1.96 Å, and lies 0.4 Å off the site, and one O atom has moved 1.4 Å off its site, and two O have formed a bond of 1.50 Å.", "Formation energy, not settled: 3.61 eV with the Fermi level in mid-gap (5.67 eV at the valence-band top and 0.23 eV at the conduction-band bottom), under the conditions of growth that favour the defect most, with chemical potentials, counted from the elements at 0 K, of −5.11 eV for Sr and −8.86 eV for Ti, in equilibrium with O₂ gas at 1000 K and 1 bar and solid Sr₄Ti₃O₁₀ from the Materials Project. Under the conditions that favour it least, it costs 5.17 eV more.", "At a charge of −1 the defect can capture an electron from the conduction-band bottom, which frees 2.67 eV. Its luminescence isn't settled, since its levels aren't, so these numbers are only for information. The atoms then move, by 4.2 amu^½ Å in mass-weighted distance, and give 1.49 eV to phonons, so the emission peaks at 1.18 eV. Of that relaxation, 0.29 eV is the correction for the cell's size, mostly for the ions' polarisation beyond it. The motion and its forces are only those within the cell. By the forces that set off that motion, the phonons' mean energy is 63 meV, and so the Huang–Rhys factor is 24. That makes the band 0.72 eV wide at half its height in the cold, and 0.79 eV at 300 K. The two states' parabolas cross 0.23 eV up, which is the classical barrier to capture without light. Any error in HSE06's gap passes into these energies.", "At a charge of +2 at least one starting structure didn't settle, or rearranged the whole cell, and is left out.", "These further numbers aren't settled. By r²SCAN's own states, at +1, 0, −1 and −2, (0/−1) lies 0.45 eV inside the valence band.", "The remaining notes are on the crystal's structure and ground state.", "The crystal's relaxation began in space group Pnma with 20 atoms in the primitive cell, and ended within 0.03 Å of the higher symmetry of space group Imma."], "on_the_method": {"known_error": "This sort of defect wasn't checked systematically, but donors' levels deeper than 0.1 eV were 0.4 eV from measured ones on average, and anion vacancies' 0.6 eV; formation energies were 0.5 eV off for Schottky and Frenkel pairs, nearly all in halides, and a like calculation of neutral oxygen vacancies was 0.8 eV off."}}, "run_times": {"this_property": ["Our DFT code, r²SCAN single point, 2 runs (10 atoms): 5 s (4×4×4 k-mesh) and 11 s (300 k-points) on 4 vCPUs (Intel Xeon).", "Our DFT code, HSE06 single point with band energies (10 atoms, 4×4×4 k-mesh, bands at 4 k-points): 26 s on 16 vCPUs (Intel Xeon).", "Our DFT code, r²SCAN single point with band energies (10 atoms, 6×6×6 k-mesh, bands at 4 k-points): 8 s on 4 vCPUs (Intel Xeon).", "Our DFT code, r²SCAN DFPT Γ-point phonons, permittivity and Born charges with their ground state (10 atoms, 5×5×5 k-mesh, further k-points of its own for the field's response): 18 s on 16 vCPUs (AMD EPYC).", "pydefect, finite-size charge corrections, 20 runs: 2 to 4 s each on 4 vCPUs, summing to 49 s.", "Its runs, timed or not, include those on the perfect crystal, and any on an element, but not those behind its hull of competing phases."]}}